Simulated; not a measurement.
{"formula": "Ba6IrPt2Au", "space_group": "R3", "property": "plasma frequency and Fermi velocity", "method": {"name": "r²SCAN", "program": "The DFT code and BoltzTraP2 26.3.1", "known_error": "In our tests on 28 metals, its plasma frequencies missed the measured ones by 13% in the median and were mostly too high, most of all in the magnets Fe and FeSn, at 1.7 and 2.6 times the measured."}, "notes": ["BoltzTraP2 interpolated the bands from 294 irreducible k-points. The sums over the Fermi surface are at 300 K, without spin–orbit coupling. The plasma frequency is Drude's, unscreened. All electrons are taken to have one mean free path λ, which isn't calculated. Correlations that make electrons heavier are left out.", "These are the figures of the magnetic order that is given, and can change much with that order."], "caution": "The crystal's structure or ground state is in some doubt; see the notes after the results.", "values": {"plasma_frequency_eV": 2.05, "rms_fermi_velocity_1e5_m_per_s": 3.46, "resistivity_times_mean_free_path_1e-16_ohm_m2": 43.0, "lowest_plasma_frequency_eV": 1.87, "highest_plasma_frequency_eV": 2.37, "resistivity_times_mean_free_path_along_best_axis_1e-16_ohm_m2": 33.2, "resistivity_times_mean_free_path_along_worst_axis_1e-16_ohm_m2": 50.4, "spin_polarisation_of_current_percent": -19}, "structure": {"cell": {"a": 7.836, "c": 22.261}, "sites": [["Ba", "9b", 0.0011, 0.3394, 0], ["Ba", "9b", 0.0162, 0.7033, 0.1737], ["Ir", "3a", 0, 0, 0.2597], ["Pt", "3a", 0, 0, 0.0787], ["Pt", "3a", 0, 0, 0.585], ["Au", "3a", 0, 0, 0.7614]], "relaxed_in": "r²SCAN", "starting_structure": "a calculated one from the Alexandria database"}, "ground_state": {"method": "r²SCAN", "program": "dft", "energy_above_hull_meV_per_atom": 83, "magnetic_order": "ferromagnetic", "kind_of_order_is_decided_in_this_method": false}, "notes_on_the_results": {"notes": ["The plasma frequency is 1.87 eV in the ab plane and 2.37 along c, with a root mean square of 2.05.", "The resistivity times λ is 50.4 × 10⁻¹⁶ Ω m² in the ab plane and 33.2 along c, with a harmonic mean of 43.0.", "The mean plasma frequency is 1.31 eV for the majority spin and 1.58 eV for the minority spin, which add in squares. In these sums the two spins have 0.17 and 0.37 states per eV and atom, with root-mean-square velocities of 3.95 and 3.21 × 10⁵ m/s. With one relaxation time, the current's spin polarisation is 19%, in favour of the minority spin.", "The remaining notes are on the crystal's structure and ground state.", "The magnetic order is undecided, since no order with opposed spins was tried. DFT often gives a metal weak moments that the real one lacks, so this one's may not be real."]}, "run_times": {"this_property": ["r²SCAN single point with band energies, 5 runs (10 atoms, 245 k-points, spin-polarised): from 28 s (bands at 40 k-points) to 3.6 min (bands at 320 k-points) on 16 vCPUs, summing to 6.8 min.", "BoltzTraP2, band interpolation and Boltzmann transport, 3 runs (10 atoms, 8 bands): from 3 s (40 irreducible k-points) to 3 s (294 irreducible k-points) on 4 vCPUs (AMD EPYC), summing to 9 s.", "Together these used 1.8 vCPU-hours."]}}